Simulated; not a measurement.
{"formula": "KFeMo2O8", "space_group": "C2/c", "property": "refractive index and optical absorption", "method": {"name": "r²SCAN+U by independent particles, moved to HSE06's gap, without excitons, local fields, phonons or spin–orbit coupling", "program": "dft", "known_error": "We have no test on magnets, and in our tests on 54 other crystals with direct gaps over 1.2 eV, it missed the refractive index measured below the gap by 3% on average."}, "notes": ["In a magnet one shift for all transitions is crude, and those within an ion's own shell, which colour many such crystals, are missing.", "The onsets share the error of HSE06's gap. In our tests on 44 magnetic insulators of 3d metals, HSE06 missed the measured gap, mostly an edge of absorption, by 0.7 eV on average, and was usually too wide.", "The remaining notes are on the crystal's structure and ground state.", "In our tests on oxides, the gap in r²SCAN with a U missed measured ones by 0.5 eV on average, and was about as often too wide as too narrow.", "r²SCAN+U can choose the wrong magnetic order, or give one to a crystal that really has none."], "structure": {"cell": {"a": 9.866, "b": 5.606, "c": 14.361, "beta": 90.8}, "sites": [["K", "4e", 0, 0.0542, 0.25], ["Fe", "4a", 0, 0, 0], ["Mo", "8f", 0.1711, 0.4779, 0.6186], ["O", "8f", 0.0766, 0.2097, 0.5998], ["O", "8f", 0.0924, 0.2795, 0.0601], ["O", "8f", 0.1584, 0.0596, 0.4185], ["O", "8f", 0.1729, 0.4592, 0.2359]], "relaxed_in": "r²SCAN+U (U = 2.5 eV on Fe and 2.7 eV on Mo)", "starting_structure": "a calculated one from the Materials Project"}, "values": {"refractive_index_at_long_wavelengths": 1.92, "electronic_permittivity": 3.7, "refractive_index_at_589_nm": 1.98, "birefringence_at_long_wavelengths": 0.014, "birefringence_at_589_nm": 0.01, "abbe_number": 21, "onset_of_direct_absorption_at_1_per_μm_eV": 4.04, "onset_above_band_gap_eV": 0.15, "onset_of_direct_absorption_at_10_per_μm_eV": 4.31, "direct_absorption_at_589_nm_per_μm": 0, "efficiency_of_an_ideal_solar_cell_0.5_μm_thick_by_direct_absorption_percent": 0.0}, "ground_state": {"method": "r²SCAN+U", "program": "dft", "energy_above_hull_meV_per_atom": 0, "magnetic_order": "antiferromagnetic"}, "notes_on_the_results": {"notes": ["Every transition is moved up by 0.97 eV, which makes the least direct gap 3.91 eV, as in HSE06. The band gap in HSE06 is 3.89 eV, and without phonons nothing is absorbed between the two.", "The transition across r²SCAN+U's least direct gap is weak: its Kane energy 2|p|²/m is 0.02 eV, as a mean over polarisations. Several states lie at each end, and the Kane energy is summed over those at one end. The first transition at that point whose mean Kane energy is 1 eV or more lies 2.02 eV higher.", "Some polarisation reaches 1 per μm at 4.03 eV, and at 4.11 eV all of them do, a spread of 0.09 eV. The first polarisation lies at 3° from a and the last along c, 85° apart.", "Up to 11 eV, the mean ε₂, smoothed by 0.1 eV, has peaks of 2.8 at 4.7 eV, 5.3 at 6.3 eV and 4.9 at 8.7 eV.", "The remaining notes are on the crystal's structure and ground state.", "The crystal's relaxation began in space group P-3c1 with 24 atoms in the primitive cell, and didn't keep that symmetry."]}, "run_times": {"this_property": ["HSE06 single point with band energies (48 atoms, 12 k-points, bands at 10 k-points, spin-polarised): 2.4 min on 32 vCPUs (AMD EPYC).", "r²SCAN+U single point with independent-particle optics (48 atoms, 96 k-points, 422 bands, k·p interpolation between the k-points, spin-polarised): 7.5 min on 16 vCPUs (AMD EPYC).", "r²SCAN+U single point with independent-particle optics (48 atoms, 96 k-points, 1 k-point for the optics, 140 empty bands, spin-polarised): 5.2 min on 16 vCPUs (AMD EPYC).", "Together these used 4.7 vCPU-hours."]}}